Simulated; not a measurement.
{"formula": "La4As2O4S5", "space_group": "P1", "property": "electronic permittivity and Born charges", "method": {"name": "HSE06 perturbation theory, with the ions held, on the structure from r²SCAN", "program": "dft", "known_error": "In our tests of HSE06 on 19 crystals without moments, the electronic permittivity was typically 2% from the measured one, and at worst 35% too low."}, "notes": ["The indices and the reflectance, at normal incidence, hold well below the gap and above the vibrations, and the polarisability is by Clausius and Mossotti's relation. A single permittivity is a mean over directions, and the single index and the reflectance follow from the mean electronic permittivity. The principal indices are listed lowest first, and the birefringence is their spread.", "Tensors have x along a and y in the plane of a and b, and a Born tensor is that of the atom at its site's listed position, with a row for each direction of the field. An element's sites are numbered in the structure's order.", "The structure's stability wasn't tested in HSE06.", "The remaining notes are on the crystal's structure and ground state.", "The gap in r²SCAN is typically 20 to 30% too narrow, by our tests."], "caution": "Some of these results are doubtful; see the notes after them.", "values": {"electronic_permittivity": 5.41, "refractive_index": 2.33, "principal_refractive_indices": [2.256, 2.319, 2.403], "birefringence": 0.147, "reflectance_below_the_gap": 0.159, "electronic_polarisability_Å3_per_formula_unit": 44.9, "electronic_permittivity_tensor": [[5.35, -0.24, -0.13], [-0.24, 5.32, 0.15], [-0.13, 0.15, 5.57]], "born_charges_e": [{"site": "La1", "mean": 4.3, "tensor": [[4.37, 0.26, -0.08], [0.03, 3.95, -0.04], [0.09, 0.24, 4.57]]}, {"site": "La2", "mean": 4.69, "tensor": [[4.51, -0.45, -0.27], [-0.29, 5.04, 0.18], [-0.08, -0.12, 4.52]]}, {"site": "La3", "mean": 4.21, "tensor": [[4.28, 0.04, 0.22], [-0.01, 3.8, 0], [0.01, -0.08, 4.56]]}, {"site": "La4", "mean": 4.56, "tensor": [[4.49, -0.08, -0.05], [-0.09, 5.01, 0.34], [-0.03, 0.02, 4.2]]}, {"site": "As1", "mean": 2.14, "tensor": [[1.5, -0.15, -0.54], [0.06, 2.13, 0.37], [-0.58, 0.5, 2.78]]}, {"site": "As2", "mean": 1.8, "tensor": [[1.4, -0.32, -0.05], [-0.62, 1.35, -0.07], [-0.03, 0.15, 2.67]]}, {"site": "O1", "mean": -3.17, "tensor": [[-3.08, 0.09, 0.15], [0.11, -3.19, -0.18], [0.09, 0.1, -3.26]]}, {"site": "O2", "mean": -2.98, "tensor": [[-3.06, 0.06, -0.08], [0.06, -2.83, 0.04], [-0.13, -0.08, -3.04]]}, {"site": "O3", "mean": -3.04, "tensor": [[-3.0, 0.06, 0.02], [0.05, -2.97, 0.03], [-0.09, -0.06, -3.16]]}, {"site": "O4", "mean": -3.14, "tensor": [[-2.96, 0.1, 0.21], [0.15, -3.23, -0.26], [0.15, 0.03, -3.23]]}, {"site": "S1", "mean": -1.35, "tensor": [[-0.87, 0.09, -0.27], [-0.42, -1.96, 0.1], [-0.06, -0.06, -1.22]]}, {"site": "S2", "mean": -1.93, "tensor": [[-1.93, -0.11, -0.54], [0.12, -1.52, 0.38], [-0.76, -0.3, -2.35]]}, {"site": "S3", "mean": -2.2, "tensor": [[-1.86, 0.56, 0.72], [0.65, -2.42, -0.99], [0.87, -1.06, -2.3]]}, {"site": "S4", "mean": -2.03, "tensor": [[-2.36, -0.15, 0.58], [0.17, -1.44, -0.6], [0.7, 0.1, -2.28]]}, {"site": "S5", "mean": -1.87, "tensor": [[-1.41, 0, -0.03], [0.03, -1.72, 0.71], [-0.16, 0.63, -2.47]]}]}, "structure": {"cell": {"a": 4.19, "b": 8.306, "c": 9.572, "alpha": 100.17, "beta": 104.66, "gamma": 92.24}, "sites": [["La", "1a", 0, 0, 0], ["La", "1a", 0.0089, 0.4961, 0.9889], ["La", "1a", 0.3453, 0.1878, 0.7309], ["La", "1a", 0.3503, 0.6951, 0.7333], ["As", "1a", 0.6344, 0.9479, 0.3474], ["As", "1a", 0.9014, 0.3907, 0.369], ["O", "1a", 0.4285, 0.4695, 0.8575], ["O", "1a", 0.4327, 0.9724, 0.8719], ["O", "1a", 0.926, 0.2172, 0.8624], ["O", "1a", 0.9342, 0.7253, 0.8667], ["S", "1a", 0.086, 0.1383, 0.3808], ["S", "1a", 0.5248, 0.2996, 0.1539], ["S", "1a", 0.7236, 0.7532, 0.1745], ["S", "1a", 0.7192, 0.423, 0.5729], ["S", "1a", 0.781, 0.8895, 0.5735]], "relaxed_in": "r²SCAN", "starting_structure": "a calculated one from the Materials Project"}, "ground_state": {"method": "r²SCAN", "program": "dft", "energy_above_hull_meV_per_atom": 47, "magnetic_order": "none"}, "notes_on_the_results": {"notes": ["Those differ slightly, which adds to the error of any difference between the runs, and can by itself fail a check.", "The field's k-mesh was a little too coarse. So HSE06's response is corrected by two thirds of the change that r²SCAN shows from that mesh to a converged one, since HSE06's electronic permittivity changed by about that share in our tests. Uncorrected, the mean electronic permittivity is 5.32.", "The remaining notes are on the crystal's structure and ground state.", "The crystal's relaxation moved far from the starting structure."]}, "run_times": {"this_property": ["HSE06 single point (15 atoms, 16 k-points): 46 s on 16 vCPUs (Intel Xeon).", "HSE06 DFPT permittivity and Born charges with their ground state (15 atoms, 16 k-points): 18 min on 16 vCPUs (Intel Xeon).", "r²SCAN DFPT permittivity and Born charges with their ground state (15 atoms, 16 k-points): 33 s on 16 vCPUs (AMD EPYC).", "r²SCAN DFPT permittivity and Born charges with their ground state (15 atoms, 56 k-points, further k-points of its own for the field's response): 23 s on 16 vCPUs (AMD EPYC).", "Together these used 5.2 vCPU-hours."]}}